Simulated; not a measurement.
{"formula": "C12H9ClMnN8", "space_group": "P-1", "property": "electric field gradients and quadrupole couplings", "method": {"name": "r²SCAN+rVV10", "program": "dft", "known_error": "In our tests on 74 crystals, none a known magnet or with a U, 83 quadrupole couplings lay typically 10% from the measured ones, but small ones can be far off, and in four salts with nearly degenerate d orbitals Fe's Mössbauer splittings were mostly 1.6 to 3 times too large."}, "notes": ["The gradients are for atoms at rest. Vzz is the tensor's principal value of largest size. A coupling is the size of eQVzz/h, for the isotope's tabulated quadrupole moment Q (Stone, IAEA, INDC(NDS)-0833, 2021). A site's number counts its element's sites in the structure's order.", "The gradients are those of the magnetic state, whose order, uneven filling of the orbitals or slight distortion can give a site a gradient or an asymmetry that the structure's symmetry forbids. Where it makes a site's atoms differ, the largest is given. An NQR line leaves out the hyperfine field of that order, which would split it.", "Our tests had no ²H, and no ¹⁴N in a molecule. Where water or a CH₃, NH₃ or NH₄ group turns, a measured coupling is an average, and can be far smaller.", "The remaining notes are on the crystal's structure and ground state.", "r²SCAN makes azides too stable beside N₂. So an azide can seem stable though the real one would release energy by giving off N₂.", "Without a U, the gap in r²SCAN+rVV10 of a compound with moments on an open d shell can be several times too narrow.", "r²SCAN+rVV10 can choose the wrong magnetic order, or give one to a crystal that really has none."], "caution": "Some of these results are doubtful; see the notes after them.", "structure": {"cell": {"a": 7.851, "b": 9.488, "c": 9.789, "alpha": 72.31, "beta": 78.78, "gamma": 80.06}, "sites": [["Mn", "2i", 0.1526, 0.0727, 0.0482], ["C", "2i", -0.0009, 0.2542, 0.2623], ["C", "2i", 0.0793, 0.7061, 0.6119], ["C", "2i", 0.1098, 0.3526, 0.1511], ["C", "2i", 0.1299, 0.9621, 0.663], ["C", "2i", 0.1876, 0.8007, 0.5091], ["C", "2i", 0.2153, 0.9297, 0.5356], ["C", "2i", 0.286, 0.4205, 0.9248], ["C", "2i", 0.3123, 0.5607, 0.9319], ["C", "2i", 0.3688, 0.3733, 0.8036], ["C", "2i", 0.4209, 0.6487, 0.8225], ["C", "2i", 0.4802, 0.4592, 0.6951], ["C", "2i", 0.4945, 0.4035, 0.2946], ["N", "2i", 0.0245, 0.8731, 0.762], ["N", "2i", 0.045, 0.8615, 0.0969], ["N", "2i", 0.0628, 0.7501, 0.1943], ["N", "2i", 0.0801, 0.6421, 0.2877], ["N", "2i", 0.1812, 0.3216, 0.0319], ["N", "2i", 0.349, 0.0002, 0.191], ["N", "2i", 0.3459, 0.0191, 0.876], ["N", "2i", 0.5012, 0.9906, 0.1549], ["H", "2i", 0.0541, 0.6037, 0.5962], ["H", "2i", 0.1266, 0.4533, 0.1763], ["H", "2i", 0.1466, 0.0625, 0.687], ["H", "2i", 0.248, 0.7757, 0.4085], ["H", "2i", 0.2489, 0.6038, 0.022], ["H", "2i", 0.2983, 1.006, 0.457], ["H", "2i", 0.3444, 0.2676, 0.7952], ["H", "2i", 0.4382, 0.7574, 0.828], ["H", "2i", 0.454, 0.5795, 0.397], ["Cl", "2i", 0.3581, 0.2947, 0.4325]], "relaxed_in": "r²SCAN+rVV10", "starting_structure": "a measured one from the Crystallography Open Database"}, "values": {"sites": {"Mn": {"Vzz_1e21_V_per_m2": 2.29, "asymmetry": 0.69, "isotope": "55Mn", "quadrupole_coupling_size_MHz": 18.3, "highest_NQR_line_MHz": 5.09}, "C1": {"Vzz_1e21_V_per_m2": 2.37, "asymmetry": 0.88}, "C2": {"Vzz_1e21_V_per_m2": 3.51, "asymmetry": 0.14}, "C3": {"Vzz_1e21_V_per_m2": 3.78, "asymmetry": 0.31}, "C4": {"Vzz_1e21_V_per_m2": 3.31, "asymmetry": 0.72}, "C5": {"Vzz_1e21_V_per_m2": 4.04, "asymmetry": 0.02}, "C6": {"Vzz_1e21_V_per_m2": 3.37, "asymmetry": 0.07}, "C7": {"Vzz_1e21_V_per_m2": -2.58, "asymmetry": 0.27}, "C8": {"Vzz_1e21_V_per_m2": 2.7, "asymmetry": 0.07}, "C9": {"Vzz_1e21_V_per_m2": 3.13, "asymmetry": 0.09}, "C10": {"Vzz_1e21_V_per_m2": 2.59, "asymmetry": 0.24}, "C11": {"Vzz_1e21_V_per_m2": 2.62, "asymmetry": 0.23}, "C12": {"Vzz_1e21_V_per_m2": -3.63, "asymmetry": 0.64}, "N1": {"Vzz_1e21_V_per_m2": -7.55, "asymmetry": 0.14, "isotope": "14N", "quadrupole_coupling_size_MHz": 3.73, "highest_NQR_line_MHz": 2.93}, "N2": {"Vzz_1e21_V_per_m2": 6.62, "asymmetry": 0.12, "isotope": "14N", "quadrupole_coupling_size_MHz": 3.27, "highest_NQR_line_MHz": 2.55}, "N3": {"Vzz_1e21_V_per_m2": -0.82, "asymmetry": 0.18, "isotope": "14N", "quadrupole_coupling_size_MHz": 0.404, "highest_NQR_line_MHz": 0.322}, "N4": {"Vzz_1e21_V_per_m2": -1.66, "asymmetry": 0.79, "isotope": "14N", "quadrupole_coupling_size_MHz": 0.82, "highest_NQR_line_MHz": 0.777}, "N5": {"Vzz_1e21_V_per_m2": -7.81, "asymmetry": 0.15, "isotope": "14N", "quadrupole_coupling_size_MHz": 3.86, "highest_NQR_line_MHz": 3.04}, "N6": {"Vzz_1e21_V_per_m2": 4.29, "asymmetry": 0.1, "isotope": "14N", "quadrupole_coupling_size_MHz": 2.12, "highest_NQR_line_MHz": 1.64}, "N7": {"Vzz_1e21_V_per_m2": 4.44, "asymmetry": 0.16, "isotope": "14N", "quadrupole_coupling_size_MHz": 2.19, "highest_NQR_line_MHz": 1.73}, "N8": {"Vzz_1e21_V_per_m2": -0.84, "asymmetry": 0.05, "isotope": "14N", "quadrupole_coupling_size_MHz": 0.415, "highest_NQR_line_MHz": 0.316}, "H1": {"Vzz_1e21_V_per_m2": 2.76, "asymmetry": 0.06, "isotope": "2H", "quadrupole_coupling_size_MHz": 0.191, "highest_NQR_line_MHz": 0.146}, "H2": {"Vzz_1e21_V_per_m2": 2.58, "asymmetry": 0.07, "isotope": "2H", "quadrupole_coupling_size_MHz": 0.178, "highest_NQR_line_MHz": 0.137}, "H3": {"Vzz_1e21_V_per_m2": 2.83, "asymmetry": 0.08, "isotope": "2H", "quadrupole_coupling_size_MHz": 0.195, "highest_NQR_line_MHz": 0.15}, "H4": {"Vzz_1e21_V_per_m2": 2.85, "asymmetry": 0.01, "isotope": "2H", "quadrupole_coupling_size_MHz": 0.197, "highest_NQR_line_MHz": 0.148}, "H5": {"Vzz_1e21_V_per_m2": 2.89, "asymmetry": 0.08, "isotope": "2H", "quadrupole_coupling_size_MHz": 0.2, "highest_NQR_line_MHz": 0.154}, "H6": {"Vzz_1e21_V_per_m2": 2.86, "asymmetry": 0.05, "isotope": "2H", "quadrupole_coupling_size_MHz": 0.197, "highest_NQR_line_MHz": 0.151}, "H7": {"Vzz_1e21_V_per_m2": 2.8, "asymmetry": 0.06, "isotope": "2H", "quadrupole_coupling_size_MHz": 0.194, "highest_NQR_line_MHz": 0.148}, "H8": {"Vzz_1e21_V_per_m2": 2.88, "asymmetry": 0.07, "isotope": "2H", "quadrupole_coupling_size_MHz": 0.199, "highest_NQR_line_MHz": 0.152}, "H9": {"Vzz_1e21_V_per_m2": 2.91, "asymmetry": 0.06, "isotope": "2H", "quadrupole_coupling_size_MHz": 0.201, "highest_NQR_line_MHz": 0.154}, "Cl": {"Vzz_1e21_V_per_m2": 34.7, "asymmetry": 0.14, "Vzz_axis": "towards a neighbouring C", "isotope": "35Cl", "quadrupole_coupling_size_MHz": 68.6, "highest_NQR_line_MHz": 34.4}}}, "ground_state": {"method": "r²SCAN+rVV10", "program": "dft", "energy_above_hull_meV_per_atom": 337, "magnetic_order": "antiferromagnetic"}, "notes_on_the_results": {"notes": ["By Löwdin's projections, Cl's p orbital along the axis of Vzz holds 1.28 electrons, and the two across it 1.93 each on average. These counts move charge from anions to cations, so they compare only between sites with like neighbours, and to about 0.03 electron. In our tests such counts followed large changes of a gradient, but not always those of about 10%.", "Where the asymmetry is near 1, Vzz's sign and axis say little.", "The remaining notes are on the crystal's structure and ground state.", "Its volume ends 7% smaller than in the measured structure from which it began. The calculation leaves out thermal and zero-point expansion."]}, "run_times": {"this_property": ["r²SCAN+rVV10 single point with electric field gradients (124 atoms, 32 k-points, spin-polarised): 5.5 min on 16 vCPUs (AMD EPYC).", "r²SCAN+rVV10 single point (124 atoms, 32 k-points, spin-polarised): 8.1 min on 16 vCPUs (AMD EPYC).", "Together these used 3.6 vCPU-hours."]}}